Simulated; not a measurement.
{"compound": "Fe(C20H28)", "formula": "C20H28Fe", "g_per_mol": 324.3, "ligands_with_charges_guessed_from_their_bond_lengths": {"C20H28": "CC(C)(C)C([c-]1cccc1)C([c-]1cccc1)C(C)(C)C, bound by 10 C"}, "crystal": "The start is a measured structure (at 100 K, David E. Herbert et al., 2010, doi:10.1021/ja9087049; COD 4101878). Some of its sites were disordered, and only one of each was kept. As it's used here, it's in C2 and is made of molecules, with 3 C20H28Fe in a primitive cell.", "method": "Plane-wave PAW DFT in VASP 6.6.1, at 520 eV, without spin–orbit coupling. rev-vdW-DF2 relaxed the crystal, with its cell and in its starting symmetry unless a mode at Γ proved clearly unstable, and the free molecule. r²SCAN-D4, r²SCAN+rVV10 and, in all but the dearest crystals, PBE0-D4 are single points on those structures. The compound is taken to stay this crystal and to evaporate whole: melting, other crystal forms, the loss of a ligand and decomposition weren't calculated, so a value doesn't show that it can be sublimed. Each molecule is in a cube that keeps it over 9 Å from its images, with a dipole correction. The crystal's k-mesh is 2×2×1 for its energies, in a primitive cell of 8.3×9.7×16.2 Å, and repeats over at least 10.5 Å for its relaxation. PBE0's exact exchange is cut off at 7 Å in both phases. No larger or smaller molecule was tried in the vapour. Its vibrations weren't calculated, so it has no vapour pressure, and the crystal's stability is untested.", "known_errors": ["In a check against measurements, rev-vdW-DF2 met our marks for enthalpies and temperatures, but missed our mark for changes between like compounds. They're mostly halides, carbonyls, cyclopentadienyls and β-diketonates, with no amide or alkoxide. Some vibrations, single points and gases' shapes were redone after its first scores.", "On 69 measured crystals the enthalpy's mean error was 13% in rev-vdW-DF2, 13% in r²SCAN-D4, 19% in r²SCAN+rVV10 and 11% in PBE0-D4, with biases of +8%, +3%, +17% and +3%. Part of that is the measurements', as two of one compound differ by 13% on average, in the 39 that have several. In rev-vdW-DF2 the change between 92 like pairs was off by 14 kJ/mol (81% of its mean size), with the right sign in 40 of the 53 changes of 10 kJ/mol or more.", "On 29, the kelvins at which a measured pressure is reached were off by 8%, 12%, 8% and 12%, in that order of methods, and the pressures by a mean 1.0, 1.6, 1.0 and 1.7 powers of ten. For the 16 metal-organics, hypothetical packings included, log10 of the calculated pressure over the measured one averaged +1.2, +1.9, +0.1 and +2.4, and 9 M(acac)3's entropies of sublimation were 12 to 20% too high, which r²SCAN+rVV10's high enthalpies offset.", "Hypothetical packings were off by 24% in 25 enthalpies and 15% in 6 temperatures, in rev-vdW-DF2. The worst temperature, ZrBr4's, was off by -44%.", "A second DFT program, our DFT code, repeated 44 early crystals' static energies on the same structures. It differed by a mean 1.5% in r²SCAN+rVV10, but was always lower in rev-vdW-DF2: by 4 to 7% for compounds with carbon, and by up to 18% for halides.", "In small crystals, 680 eV (six tested) or finer grids (five) moved the static energies by 0.6% at most. Another 3 Å on the least vacuum and the mesh's least repeat (eleven) moved them by up to 0.3%, or 2% in SbI3. A larger cell for the vibrations moved six crystals' entropies by up to 1.6%, and their lowest optical modes by up to 7%, but in 39 whose first cell had forces of over 0.04 eV/Å it moved the entropy by up to 6%, and in 17 of those a low mode by 10 to 58%. ", "For a random 30 early molecules of over 35 atoms, a longer search of the gas's shapes, from another seed, gained at most 0.6 kJ/mol (0.3% of the static energy). "], "spin": {"net_unpaired_electrons": "0", "about": "No other spin of the crystal's own molecule was calculated."}, "sublimation": [{"change": "Fe(C20H28), crystal → Fe(C20H28), gas", "static_energy_kJ_per_mol": {"rev-vdW-DF2": 113.6, "r²SCAN-D4": 99.4, "r²SCAN+rVV10": 117.8, "PBE0-D4": 94.9, "range": "22.9 kJ/mol, 22% of their mean size"}, "enthalpy_at_298_K_kJ_per_mol_guessed_as_2RT_less": {"rev-vdW-DF2": 108.7, "r²SCAN-D4": 94.4, "r²SCAN+rVV10": 112.9, "PBE0-D4": 90.0, "range": "22.9 kJ/mol, 23% of their mean size"}}], "parts_of_the_first_static_energy_kJ_per_mol": {"parting_the_rigid_molecules_in_rev-vdW-DF2": 115.2, "their_relaxing_in_the_gas_in_rev-vdW-DF2": -1.5, "the_D4_term_of_r²SCAN-D4": 70.3, "the_D4_term_of_PBE0-D4": 108.4}, "in_rev-vdW-DF2": {"mean_bonds_Å": {"measured": {"Fe–C": 2.026}, "relaxed_crystal": {"Fe–C": 2.021}, "gas": {"Fe–C": 2.02}}, "crystal": {"density_g_per_cm3": 1.308, "short_contacts_between_molecules_Å": {"C···H": 2.51, "H···H": 2.19, "C···C": 3.44, "Fe···C": 4.19}, "space_group": "C2", "hall_symbol": "C 2y", "cell_Å_and_degrees": [30.855, 9.737, 8.291, 90.0, 97.359, 90.0], "fractional_sites": "Fe 0.8351 0.0922 0.9568; Fe 0.0000 0.9167 0.5000; C 0.8464 0.5327 0.0551; C 0.9120 0.6531 0.9626; C 0.8894 0.6968 0.2337; C 0.7905 0.8009 0.5174; C 0.7629 0.6725 0.7429; C 0.8311 0.5986 0.6288; C 0.8419 0.7914 0.9871; C 0.8324 0.8221 0.7975; C 0.8721 0.6682 0.0541; C 0.8044 0.7219 0.6771; C 0.8547 0.1381 0.1989; C 0.8910 0.1428 0.1071; C 0.7783 0.1717 0.8370; C 0.8142 0.2066 0.7506; C 0.8354 0.0045 0.1773; C 0.8940 0.0118 0.0284; C 0.7771 0.0244 0.8520; C 0.8351 0.0815 0.7130; C 0.8586 0.9259 0.0682; C 0.8134 0.9674 0.7799; C 0.9904 0.4538 0.7055; C 0.9467 0.2706 0.8057; C 0.9252 0.3553 0.5249; C 0.9946 0.2080 0.5910; C 0.9647 0.3227 0.6516; C 0.9816 0.8362 0.7126; C 0.9446 0.8481 0.5896; C 0.5009 0.4693 0.7366; C 0.9414 0.9892 0.5367; C 0.9773 0.0649 0.6249; H 0.8686 0.4479 0.0989; H 0.8296 0.5018 0.9359; H 0.8215 0.5410 0.1391; H 0.9311 0.7492 0.9673; H 0.9033 0.6257 0.8340; H 0.9338 0.5721 0.0202; H 0.9123 0.7840 0.2477; H 0.9069 0.6055 0.2871; H 0.8623 0.7188 0.3048; H 0.7669 0.8830 0.5330; H 0.7751 0.7295 0.4241; H 0.8191 0.8483 0.4719; H 0.7427 0.6126 0.6483; H 0.7428 0.7595 0.7755; H 0.7699 0.6068 0.8512; H 0.8107 0.5344 0.5391; H 0.8435 0.5326 0.7316; H 0.8594 0.6339 0.5709; H 0.8099 0.7730 0.0305; H 0.8647 0.8297 0.7526; H 0.8436 0.2212 0.2716; H 0.9127 0.2299 0.0979; H 0.7557 0.2436 0.8824; H 0.8237 0.3095 0.7180; H 0.8061 0.9699 0.2259; H 0.9172 0.9859 0.9443; H 0.7544 0.9672 0.9170; H 0.8644 0.0724 0.6528; H 0.9684 0.5281 0.7536; H 0.5053 0.0058 0.6089; H 0.5167 0.9297 0.8048; H 0.9285 0.3540 0.8573; H 0.9734 0.2379 0.8993; H 0.9242 0.1836 0.7802; H 0.9036 0.4300 0.5751; H 0.9058 0.2621 0.4921; H 0.9347 0.3991 0.4122; H 0.5263 0.7150 0.6702; H 0.9932 0.7430 0.7764; H 0.9229 0.7651 0.5431; H 0.5307 0.4938 0.8169; H 0.9176 0.0284 0.4386"}, "gas": {"Fe(C20H28)": {"search": "The learned potential OrbMol-v2 relaxed 16 shaken starts, with any groups turned, and no other isomer tried. DFT relaxed the shape that it has in the crystal's start, and the potential's lowest. They ended within 0.3 kJ/mol.", "ligand_atoms_at_bonding_distance": "Fe has 10 C", "dipole_D": 0.64, "structure_Å": "Fe 1.411 0.650 0.915; C -2.203 -0.260 -3.149; C -2.920 1.251 -1.250; C -1.114 1.914 -2.828; C -1.417 -3.080 1.186; C -0.943 -3.031 -1.256; C -3.143 -2.204 -0.318; C -0.615 0.092 -1.141; C -0.993 -0.833 0.099; C -1.729 0.721 -2.062; C -1.620 -2.264 -0.110; C 2.330 2.236 -0.050; C 1.327 2.708 0.856; C 2.507 -0.941 1.631; C 1.746 -0.358 2.694; C 1.704 1.325 -0.960; C 0.080 2.086 0.504; C 1.596 -1.314 0.583; C 0.368 -0.370 2.304; C 0.311 1.188 -0.606; C 0.259 -0.925 0.975; H -1.356 -0.558 -3.790; H -2.949 0.231 -3.795; H -2.660 -1.174 -2.757; H -2.592 2.002 -0.514; H -3.454 0.456 -0.712; H -3.642 1.743 -1.921; H -0.835 2.738 -2.157; H -1.846 2.298 -3.557; H -0.212 1.609 -3.384; H -0.356 -3.287 1.385; H -1.944 -4.044 1.099; H -1.827 -2.549 2.061; H 0.139 -3.133 -1.077; H -1.084 -2.547 -2.232; H -1.361 -4.049 -1.324; H -3.630 -1.739 0.556; H -3.547 -3.224 -0.419; H -3.450 -1.641 -1.206; H 0.022 -0.518 -1.811; H -1.726 -0.267 0.706; H 3.380 2.520 -0.050; H 1.476 3.417 1.668; H 3.585 -1.085 1.615; H 2.142 0.025 3.632; H 2.205 0.760 -1.746; H -0.857 2.213 1.043; H 1.885 -1.740 -0.376; H -0.462 0.043 2.876"}}}, "run_times": ["r²SCAN single point on a molecule, to choose its spin, in VASP (49 atoms): 74 s on 16 vCPUs (AMD EPYC).", "rev-vdW-DF2 relaxation of a crystal and its cell in VASP (147 atoms): 2,584 s on 16 vCPUs (AMD EPYC).", "single points on a crystal, up to r²SCAN+rVV10, in VASP (147 atoms): 712 s on 16 vCPUs (Intel Xeon).", "single points on a crystal, up to PBE0, in VASP (147 atoms): 4,336 s on 16 vCPUs (Intel Xeon).", "rev-vdW-DF2 single point on a molecule in its crystal's shape, in VASP, 2 runs (49 atoms): 129 to 149 s each on 16 vCPUs (AMD EPYC).", "a search of a molecule's shapes, with the learned potential OrbMol-v2 (49 atoms): 77 s on 8 vCPUs (Intel Xeon).", "rev-vdW-DF2 relaxation of a molecule in VASP, 2 runs (49 atoms): 714 to 1,083 s each on 16 vCPUs (AMD EPYC, Intel Xeon).", "single points on a molecule, up to r²SCAN+rVV10, in VASP (49 atoms): 511 s on 16 vCPUs (AMD EPYC).", "single points on a molecule, up to PBE0, in VASP (49 atoms): 367 s on 16 vCPUs (AMD EPYC)."]}